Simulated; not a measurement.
{"film": "amorphous InGaZnO₄", "defect": "an oxygen vacancy", "method": "Plane-wave PAW DFT in VASP 6.6.1, with the potentials In_d, Ga_d_GW, Zn, O and H, at 450 eV, in a periodic amorphous cell of about 72 metal atoms, made self-consistent at the one k-point (¼, ¼, ¼). Each run begins with a rough one in PBEsol, which in a charged cell gives a BRMIX warning, as it starts from neutral atoms. Every run is a single point at a structure that r²SCAN relaxed in our DFT code, in a cell that a learned potential had quenched. A defect's structure is a minimum from a search about one site. It needn't be the lowest there, nor its charge the stable one. The cell has one defect for about 100 O, and a uniform background cancels any charge. Its O are matched to the perfect film's by the least movement, which also names any vacant site, and a distance from the defect is from the nearest of that site and its H. The O K edge is the absorption of X-rays by one O's 1s electron, in the dipole approximation, as the mean of three polarisations. The cell is made self-consistent, without spin, with a whole 1s electron or half of one taken from that O and from the cell, in the meta-GGA r²SCAN or LAK. With that density held, the empty levels are found at four special k-points. A line's energy is its level, plus the cost in total energy of the whole hole in the same functional, plus one constant for each method, which puts crystalline ZnO's highest peak at 537.6 eV, the median of seven published spectra, which span 1.1 eV. Lines are Gaussians, 1 eV wide at half height, and there are no vibrations or excitations of a second electron. Everything is for 528 to 548 eV. The edge is where the cross-section first reaches 0.25 Mb, the mean energy is weighted by it, and a peak is a maximum that stands out by 3% of the highest. An initial-state shift is the depth of r²SCAN's 1s level with no hole, less the mean in the perfect cell. For that, the levels of the half of the atoms that lie furthest from the defect are aligned with the perfect cell's. The O is the hydroxyl's, or at a vacancy the one within 4 Å whose level the vacancy changes most, up or down. It's compared with the O at the same site of the perfect film. A film's spectrum would be the mean over all its O. The initial-state shifts aren't corrected for the charged defect's periodic images or background. In, Ga and Zn count as bonded to O within 2.65, 2.35 and 2.5 Å, and to H within 2.45, 2.2 and 2.25, and H to O within 1.3.", "film's_making": "The film is modelled by 8 cubic, periodic and stoichiometric cells of 168 atoms, with no surface and no hydrogen of their own. A learned potential cooled each from a melt, at 10 K/ps from 1,900 to 700 K, at no pressure. r²SCAN relaxed the cells to zero pressure, though a cube keeps a shear stress of about 1 GPa, and aged them: it put a vacancy (neutral, and +2) or a proton at each O, or a hydride beside each metal atom, relaxed, undid that and relaxed again, and kept any form that was over 0.04 eV lower with no O–O or metal–metal bond. A wider search can still find lower ones. A sputtered or ALD film isn't made so, and its structure may differ.", "known_errors": "At three sites in r²SCAN with a whole hole, a 3×3×3 mesh in place of the four k-points changed the cross-section by 1% on average, and moved the edge and peaks by at most 0.1 eV, though a faint peak can come or go. No larger cell was tried, and no second code has repeated a spectrum.", "lab_check": "Six measured peaks of crystalline β-Ga₂O₃, In₂O₃ and Mg(OH)₂ were compared with our nearest ones. On the scale that we had fixed beforehand, from the highest peaks of ZnO and MgO, r²SCAN's with a whole hole were 1.0 eV off on average, or 30% of the peaks' spacing, which misses our bar of 15%. That matched different peaks of MgO, so after seeing the spectra we set the scale here on ZnO alone. On it the miss is 0.5 eV (15%) with a whole hole in either functional, which is no fresh test. Half a hole does as well on the oxides, but gives no separate first peak in the hydroxide. The heights weren't checked, and we found no measured spectrum of a film like these or of a defect.", "series": "O K edges: oxygen vacancies in amorphous InGaZnO₄", "cell": {"name": "cell 6, site 119", "atoms_with_no_defect": "In24 Ga24 Zn24 O96", "side_Å": 12.75, "film's_density_g/cm³": 5.84}, "charge": "+2", "metals_about_the_vacant_site_in_the_perfect_film": "In2Zn", "atoms_within_4_Å_of_the_defect_or_described_below,_by_their_numbers_in_this_cell,_xyz_in_Å": "the vacant site: 0.00 0.00 0.00; Zn 51: -0.49 -2.08 -0.09; In 5: 0.24 0.47 2.18; O 99: -0.13 -1.55 1.81; O 122: -1.62 1.62 -0.78; In 17: 0.23 1.75 -1.67; O 118: 1.97 1.52 -0.52; O 75: 0.81 -2.04 -1.47; O 77: -2.34 -1.29 -0.69; O 130: -1.67 1.45 1.95; Ga 25: -2.98 0.45 -0.80; O 85: 1.24 2.21 2.12; Ga 47: -1.55 2.89 0.77; O 121: 0.05 3.41 0.03; O 111: 0.77 0.88 -3.45; Ga 37: 1.94 3.07 0.58; Ga 27: 1.46 -2.54 2.39; Ga 45: 2.75 -2.53 -0.81; O 112: 1.96 -3.25 0.71; O 114: 2.73 -1.19 2.53; O 150: 3.45 -1.02 -1.66", "O": "atom 118", "is": "the most changed O within 4 Å", "neighbours_(and_how_many_O_each_metal_has)": "Ga at 1.90 Å (5 O), In at 2.09 Å (6 O), In at 2.10 Å (5 O)", "from_the_defect_Å": 2.55, "in_the_perfect_film": "Ga at 1.86 Å (5 O), In at 2.02 Å (6 O), In at 2.11 Å (6 O)", "moved_from_there_Å": 0.33, "initial-state_shift_in_r²SCAN_eV": -0.04, "of_which_the_change_from_the_perfect_film_eV": 0.75, "absorption_in_the_perfect_film": {"cross-section_in_Mb_at_every_0.5_eV_from_528_eV": {"r²SCAN, whole hole": "0.00 0.00 0.00 0.00 0.01 0.04 0.09 0.20 0.35 0.53 0.60 0.56 0.58 0.60 0.60 0.62 0.66 0.82 0.96 0.92 0.89 0.91 0.91 0.87 0.84 0.74 0.60 0.48 0.37 0.28 0.24 0.24 0.24 0.26 0.31 0.35 0.36 0.34 0.31 0.32 0.35", "r²SCAN, half a hole": "0.00 0.00 0.00 0.01 0.03 0.06 0.12 0.21 0.35 0.51 0.60 0.61 0.60 0.55 0.56 0.57 0.64 0.80 0.88 0.88 1.00 1.13 1.19 1.18 1.10 0.99 0.89 0.71 0.50 0.37 0.32 0.31 0.31 0.35 0.39 0.41 0.40 0.36 0.36 0.38 0.38", "LAK, whole hole": "0.00 0.00 0.00 0.00 0.01 0.05 0.11 0.21 0.35 0.50 0.56 0.53 0.58 0.61 0.60 0.63 0.67 0.81 0.94 0.90 0.85 0.86 0.85 0.82 0.80 0.72 0.59 0.49 0.38 0.29 0.24 0.23 0.24 0.26 0.30 0.35 0.36 0.33 0.31 0.32 0.34"}, "peaks_in_eV_(and_Mb)": {"r²SCAN, whole hole": "532.9 (0.60), 537.1 (0.97), 538.7 (0.91), 545.9 (0.37)", "r²SCAN, half a hole": "533.7 (0.61), 539.2 (1.20), 545.5 (0.41)", "LAK, whole hole": "537.1 (0.94), 545.9 (0.36)"}, "edge_eV": {"r²SCAN, whole hole": 531.69, "r²SCAN, half a hole": 531.67, "LAK, whole hole": 531.65}, "mean_energy_eV": {"r²SCAN, whole hole": 538.65, "r²SCAN, half a hole": 538.98, "LAK, whole hole": 538.65}}, "absorption_with_the_defect": {"cross-section_in_Mb_at_every_0.5_eV_from_528_eV": {"r²SCAN, whole hole": "0.00 0.00 0.00 0.00 0.00 0.02 0.08 0.23 0.51 0.76 0.81 0.67 0.58 0.61 0.66 0.68 0.74 0.84 0.99 0.99 0.82 0.70 0.65 0.65 0.67 0.61 0.50 0.41 0.36 0.33 0.30 0.26 0.24 0.24 0.24 0.27 0.31 0.33 0.34 0.32 0.31", "r²SCAN, half a hole": "0.00 0.00 0.00 0.00 0.01 0.05 0.13 0.29 0.51 0.70 0.77 0.73 0.68 0.64 0.62 0.68 0.74 0.85 1.06 1.12 1.06 0.98 0.89 0.91 0.89 0.79 0.67 0.59 0.51 0.42 0.35 0.32 0.30 0.28 0.30 0.33 0.36 0.37 0.35 0.34 0.35", "LAK, whole hole": "0.00 0.00 0.00 0.00 0.01 0.03 0.10 0.27 0.55 0.74 0.74 0.61 0.56 0.62 0.66 0.67 0.74 0.85 0.97 0.96 0.79 0.66 0.60 0.61 0.64 0.59 0.50 0.42 0.37 0.33 0.30 0.26 0.24 0.23 0.24 0.26 0.30 0.32 0.33 0.32 0.31"}, "peaks_in_eV_(and_Mb)": {"r²SCAN, whole hole": "532.8 (0.82), 537.2 (1.02)", "r²SCAN, half a hole": "533.0 (0.77), 537.4 (1.13), 539.7 (0.92)", "LAK, whole hole": "532.7 (0.76), 537.2 (0.99), 540.0 (0.64)"}, "edge_eV": {"r²SCAN, whole hole": 531.54, "r²SCAN, half a hole": 531.39, "LAK, whole hole": 531.45}, "mean_energy_eV": {"r²SCAN, whole hole": 538.25, "r²SCAN, half a hole": 538.49, "LAK, whole hole": 538.23}}, "change_from_the_perfect_film_eV": {"edge": {"r²SCAN, whole hole": -0.16, "r²SCAN, half a hole": -0.28, "LAK, whole hole": -0.2}, "mean energy": {"r²SCAN, whole hole": -0.4, "r²SCAN, half a hole": -0.49, "LAK, whole hole": -0.42}}, "run_times": ["r²SCAN ground state, with core levels and field gradients, in VASP, 2 runs (167 to 168 atoms): 497 to 706 s each on 16 vCPUs (AMD EPYC, Intel Xeon).", "r²SCAN single point with a core hole, and its absorption at that density, in VASP, 2 runs (167 to 168 atoms): 1,701 to 2,528 s each on 16 vCPUs (AMD EPYC).", "r²SCAN single point with half a core hole, and its absorption at that density, in VASP, 2 runs (167 to 168 atoms): 1,395 to 1,696 s each on 16 vCPUs (AMD EPYC).", "LAK single point with a core hole, and its absorption at that density, in VASP, 2 runs (167 to 168 atoms): 2,388 to 2,664 s each on 16 vCPUs (AMD EPYC).", "LAK ground state, with core levels and field gradients, in VASP, 2 runs (167 to 168 atoms): 847 to 882 s each on 16 vCPUs (AMD EPYC)."]}